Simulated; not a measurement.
{"formula": "Cs2NaYbCl6", "space_group": "Fm-3m", "property": "electric field gradients and quadrupole couplings", "method": {"name": "r²SCAN+rVV10", "program": "dft", "known_error": "In our tests on 74 crystals, none a known magnet or with a U, 83 quadrupole couplings lay typically 10% from the measured ones, but small ones can be far off, and in four salts with nearly degenerate d orbitals Fe's Mössbauer splittings were mostly 1.6 to 3 times too large."}, "notes": ["The gradients are for atoms at rest. Vzz is the tensor's principal value of largest size. A coupling is the size of eQVzz/h, for the isotope's tabulated quadrupole moment Q (Stone, IAEA, INDC(NDS)-0833, 2021).", "Spin–orbit coupling is left out, which can move the gradients at and beside Yb. In our tests it moved some heavy elements' by next to nothing, and Bi's in Bi₂Se₃ by over half.", "The gradients are those of the magnetic state, whose order, uneven filling of the orbitals or slight distortion can give a site a gradient or an asymmetry that the structure's symmetry forbids. Where it makes a site's atoms differ, the largest is given. An NQR line leaves out the hyperfine field of that order, which would split it.", "The remaining notes are on the crystal's structure and ground state.", "r²SCAN binds trivalent Yb too weakly, by about 0.6 eV for each Yb atom beyond its usual error, and divalent YbCl₂ by 0.4, in our tests against measurement. It also puts Yb's filled 4f levels too high, which narrows the gap of a compound of divalent Yb or closes it.", "Beside the open 4f shell of trivalent Ce, Eu or Yb, the gap in r²SCAN+rVV10 usually opens at the 4f levels, and was 4 to 8 times too narrow in our tests on five oxides.", "With spin–orbit coupling a gap in r²SCAN+rVV10 is usually too narrow, so it needn't be nearer the real one than the gap without.", "r²SCAN+rVV10 can choose the wrong magnetic order, or give one to a crystal that really has none."], "caution": "The crystal's structure or ground state is in some doubt; see the notes after the results.", "values": {"sites": {"Cs": {"Vzz_1e21_V_per_m2": -0.119, "asymmetry": 0.0, "isotope": "133Cs", "quadrupole_coupling_size_MHz": 0.0099, "highest_NQR_line_MHz": 0.0021}, "Na": {"Vzz_1e21_V_per_m2": -0.007, "asymmetry": 0.0, "isotope": "23Na", "quadrupole_coupling_size_MHz": 0.018, "highest_NQR_line_MHz": 0.009}, "Yb": {"Vzz_1e21_V_per_m2": null}, "Cl": {"Vzz_1e21_V_per_m2": 4.13, "asymmetry": 0.16, "Vzz_axis": "along its bonds to Na and Yb", "isotope": "35Cl", "quadrupole_coupling_size_MHz": 8.15, "highest_NQR_line_MHz": 4.09}}}, "structure": {"cell": {"a": 10.569}, "sites": [["Cs", "8c", 0.25, 0.25, 0.25], ["Na", "4a", 0, 0, 0], ["Yb", "4b", 0.5, 0.5, 0.5], ["Cl", "24e", 0.2559, 0, 0]], "relaxed_in": "r²SCAN+rVV10", "starting_structure": "a calculated one from the Materials Project"}, "ground_state": {"method": "r²SCAN+rVV10", "program": "dft", "energy_above_hull_meV_per_atom": 0, "magnetic_order": "antiferromagnetic", "kind_of_order_is_decided_in_this_method": false}, "notes_on_the_results": {"notes": ["In 10²¹ V/m², Vzz comes out as −1.37 (asymmetry 0.00) at Yb. That isn't given as a value, since the f shell may be partly filled, and this calculation can't be relied on for which of its orbitals are filled.", "By Löwdin's projections, Cl's p orbital along the axis of Vzz holds 1.81 electrons, and the two across it 1.84 each on average. These counts move charge from anions to cations, so they compare only between sites with like neighbours, and to about 0.03 electron. In our tests an imbalance of under 0.2 electron followed the gradient poorly.", "The remaining notes are on the crystal's structure and ground state.", "The magnetic order is undecided, since the lowest states are too close to rank with confidence. The spins lie 7.5 Å or more apart and hardly couple, so they would be paramagnetic at all but the lowest temperatures.", "A distortion to a lower symmetry strains the crystal by up to 0.5%, which is averaged out in the structure that is given."]}, "run_times": {"this_property": ["r²SCAN+rVV10 single point with electric field gradients (20 atoms, 64 k-points, spin-polarised): 32 s on 16 vCPUs (AMD EPYC).", "r²SCAN+rVV10 single point (20 atoms, 64 k-points, spin-polarised): 32 s on 16 vCPUs (AMD EPYC).", "Together these used 17 vCPU-minutes."]}}